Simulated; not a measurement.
{"formula": "RbK5I6", "space_group": "C2/m", "property": "relaxed structure and formation energy", "method": {"name": "r²SCAN+rVV10", "program": "our DFT code"}, "notes": ["A learned potential took the relaxation's first steps, and DFT finished it. No distortion of lower symmetry was looked for, except any that an order of spins or orbitals brings, so the crystal may be unstable against one.", "The values with spin–orbit coupling rest on a further run, with no atom moved. All the others leave it out. In our tests on six compounds, our DFT code and VASP differed by 0.01 eV per atom on average in the coupling's effect on the formation energy.", "The hull is built from a list of measured and predicted phases of these elements, in the same method. Most of those were relaxed by a learned potential and then loosely by DFT, which in a few left the potential's cell as it was.", "A label such as K1 counts that element's sites, in the structure's order.", "The formation energy is relative to bcc Rb, bcc K and solid I₂.", "Our list of phases has no other structure of this formula, so none was compared.", "The gap of a halide in r²SCAN+rVV10 is typically 25 to 35% too narrow, by our tests.", "With spin–orbit coupling a gap in r²SCAN+rVV10 is usually too narrow, so it needn't be nearer the real one than the gap without."], "values": {"formation_energy_eV_per_atom": -1.695, "energy_above_hull_meV_per_atom": 1, "cohesive_energy_eV_per_atom": 2.88, "band_gap_eV": 4.54, "gap_is_direct": true, "least_direct_gap_eV": 4.54, "density_g_per_cm3": 3.28, "volume_Å3_per_atom": 43.92, "magnetic_order": "none", "formation_energy_with_spin_orbit_eV_per_atom": -1.681, "band_gap_with_spin_orbit_eV": 4.23, "least_direct_gap_with_spin_orbit_eV": 4.23, "dimensions_of_bonding": 3, "is_polar": false, "nearest_neighbours_Å": {"K–I": 3.46, "Rb–I": 3.59}, "neighbours": {"Rb": "6 I (2 at 3.59 and 4 at 3.60 Å) [RbI₆ octahedron]", "K1": "6 I (2 at 3.46 and 4 at 3.53 Å) [KI₆ octahedron]", "K2": "6 I (4 at 3.52 and 2 at 3.53 Å) [KI₆ octahedron]", "K3": "6 I (2 at 3.48, 2 at 3.52 and 2 at 3.54 Å) [KI₆ octahedron]", "I1": "5 K (1 at 3.46, 2 at 3.52 and 2 at 3.53 Å) and 1 Rb at 3.59 Å", "I2": "5 K at 3.48 to 3.54 Å and 1 Rb at 3.60 Å"}, "lowest_mixture_of_other_formulas": [{"formula": "KI", "space_group": "Fm-3m", "share_of_atoms": 0.833, "formation_energy_eV_per_atom": -1.693, "structure_is_from": "the Materials Project"}, {"formula": "RbI", "space_group": "Fm-3m", "share_of_atoms": 0.167, "formation_energy_eV_per_atom": -1.71, "structure_is_from": "the Materials Project"}], "energy_above_that_mixture_meV_per_atom": 1}, "structure": {"cell": {"a": 8.644, "b": 14.969, "c": 8.642, "beta": 109.49}, "sites": [["Rb", "2a", 0, 0, 0], ["K", "2d", 0, 0.5, 0.5], ["K", "4g", 0, 0.3327, 0], ["K", "4h", 0, 0.1646, 0.5], ["I", "4i", 0.256, 0, 0.7467], ["I", "8j", 0.2449, 0.3299, 0.7457]], "relaxed_in": "r²SCAN+rVV10", "before_relaxation": {"source": "a calculated one from the Alexandria database", "space_group": "C2/m", "cell": {"a": 8.829, "b": 15.3, "c": 8.833, "beta": 109.49}, "sites": [["Rb", "2a", 0, 0, 0], ["K", "2d", 0, 0.5, 0.5], ["K", "4g", 0, 0.3329, 0], ["K", "4h", 0, 0.1648, 0.5], ["I", "4i", 0.2558, 0, 0.7465], ["I", "8j", 0.2457, 0.33, 0.7462]]}}, "notes_on_the_results": {"notes": ["The relaxed crystal is itself among the listed phases, one from Alexandria.", "No moments survive from a start with parallel spins.", "The band gap is direct, at Γ."], "on_the_method": {"known_error": "On compounds with a large volume per atom in our tests, it missed measured formation enthalpies by 0.06 eV per atom and volumes by 1.7% on average. Its competing phases and elements may have used any of our builds. Put on one zero, their energies agreed within 0.13 meV per atom in nine of ten, but about one magnetic run in fifty ended in another state."}}, "run_times": {"relaxation_and_ground_state": ["The learned potential PET-MAD, first guess at the structure, which DFT may not use (12 atoms): 14 s on 4 vCPUs (AMD EPYC).", "Our DFT code, r²SCAN+rVV10 single point (12 atoms, 3×3×3 k-mesh, spin-polarised): 7 s on 16 vCPUs (AMD EPYC).", "Our DFT code, r²SCAN+rVV10 single point (12 atoms, 18 k-points): 17 s on 4 vCPUs (Intel Xeon).", "Our DFT code, r²SCAN+rVV10 relaxation, 2 runs (12 atoms): 8 s (100 k-points, 2 steps) and 16 s (3×3×3 k-mesh, 5 steps) on 16 vCPUs.", "Our DFT code, r²SCAN+rVV10 single point with band energies (12 atoms, 3×3×3 k-mesh, bands at 75 k-points): 11 s on 16 vCPUs (Intel Xeon).", "Our DFT code, r²SCAN+rVV10 single point with band energies (12 atoms, 3×3×3 k-mesh, bands at 5 k-points): 33 s on 4 vCPUs (Intel Xeon).", "Our DFT code, r²SCAN+rVV10+SOC single point with band energies, 2 runs (12 atoms, 18 k-points): 34 s (with a search for the band edges over many further k-points) and 43 s (bands at 9 k-points) on 16 vCPUs (Intel Xeon).", "Together these used 36 vCPU-minutes."]}}